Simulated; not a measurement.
{"formula": "La2TeO5", "space_group": "P2_1/c", "property": "band gap under pressure", "method": {"name": "r²SCAN, from cells of slightly less and more volume with the shape and atoms relaxed, at 0 K", "program": "dft", "known_error": "In our tests of r²SCAN on nine mostly stiff crystals without moments, the gap's dE/d ln V was on average 1.0 eV from the measured one and its dE/dP 7 meV per GPa, though a soft crystal's error per GPa can be many times that."}, "notes": ["The slopes leave out spin–orbit coupling, which can change them.", "The remaining notes are on the crystal's structure and ground state.", "The gap in r²SCAN is typically 20 to 30% too narrow, by our tests."], "caution": "Some of these results are doubtful; see the notes after them.", "values": {"gap_slope_with_pressure_meV_per_GPa": -10.9, "gap_slope_with_log_volume_eV": 1.06, "least_direct_gap_slope_with_log_volume_eV": 0.93, "hydrostatic_bulk_modulus_GPa": 97.0}, "structure": {"cell": {"a": 10.164, "b": 7.423, "c": 6.91, "beta": 100.26}, "sites": [["La", "4e", 0.0341, 0.1219, 0.2485], ["La", "4e", 0.3708, 0.13, 0.0776], ["Te", "4e", 0.2847, 0.6014, 0.0945], ["O", "4e", 0.0852, 0.6493, 0.9361], ["O", "4e", 0.1318, 0.1074, 0.9546], ["O", "4e", 0.2859, 0.0758, 0.3874], ["O", "4e", 0.3864, 0.7249, 0.4927], ["O", "4e", 0.4225, 0.0644, 0.7485]], "relaxed_in": "r²SCAN", "starting_structure": "a calculated one from the Alexandria database"}, "ground_state": {"method": "r²SCAN", "program": "dft", "energy_above_hull_meV_per_atom": 92, "band_gap_eV": 3.14, "band_gap_with_spin_orbit_eV": 3.12, "magnetic_order": "none"}, "notes_on_the_results": {"notes": ["With 2% less and more volume (steps of 0.02 in ln V), and the shape and atoms relaxed, the pressure changes by +2.05 and −1.83 GPa, which is a bulk modulus of 97.0 GPa. Each 1% of volume changes a by 0.37%, b by 0.30% and c by 0.37%, and the angles too.", "The r²SCAN gap changes by −20 meV when squeezed and by +23 meV when stretched, so dE/d ln V is 1.06 eV and dE/dP is −10.9 meV per GPa.", "The least direct gap changes by −16 meV when squeezed and by +21 meV when stretched, so its dE/d ln V is 0.93 eV and its dE/dP is −9.5 meV per GPa.", "A slope of under 1 eV in the volume is within the method's error, so even its sign is unsure."]}, "run_times": {"this_property": ["r²SCAN relaxation in a fixed cell, 7 runs (32 atoms, 90 k-points): from 61 s (6 steps) to 2.2 min (7 steps) on 16 vCPUs (Intel Xeon), summing to 12 min.", "r²SCAN single point with band energies, 3 runs (32 atoms, 24 k-points, bands at 30 k-points): 20 to 33 s each on 16 vCPUs (Intel Xeon), summing to 80 s.", "Together these used 3.6 vCPU-hours."]}}